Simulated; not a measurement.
{"formula": "Sc3SeS2", "space_group": "Immm", "property": "surface energy and work function", "of": {"face": "(0 0 1)", "termination": "half a plane of ScSe, with S at 1.84 Å beneath it as cut"}, "method": {"name": "r²SCAN on a slab", "program": "dft", "known_error": "In our r²SCAN tests, work functions were 0.2 eV too low on average and up to 0.7 (37 faces of 16 crystals), and five elements' mean surface energies within 21% of measurement; compounds' are untested."}, "notes": ["The surface stress is rough: in our test on one face of a metal, it went from 0.8 to 1.9 N/m with the mesh and the thickness.", "The cut leaves half of one plane on each side, and a face that ends in a whole plane can have very different values.", "The cut breaks 10.1 Sc–S (2.62 Å), 10.1 Sc–Se (2.76 Å) and 5.1 Sc–Sc (3.59 Å) bonds per nm², for the two new faces together.", "The slab is bare and stoichiometric. A learned potential (PET-OMat) chose its cut and starting positions, from which r²SCAN relaxed it. A reconstruction may have been missed, and no other thickness was tried."], "structure": {"cell": {"a": 3.742, "b": 5.292, "c": 11.253}, "sites": [["Sc", "2a", 0, 0, 0], ["Sc", "4i", 0, 0, 0.3193], ["Se", "2d", 0.5, 0, 0.5], ["S", "4j", 0.5, 0, 0.1632]], "relaxed_in": "r²SCAN", "starting_structure": "a calculated one from the Alexandria database", "slab": {"atoms": 36, "thickness_A": 16.9, "surface_cell": {"a": 5.29, "b": 7.48, "gamma": 90.0}}}, "values": {"surface_energy_J_per_m2": 0.78, "work_function_eV": 2.93, "tensile_surface_stress_averaged_over_directions_N_per_m": 1.5, "outer_atoms_move_out_from_slab_middle_A": {"Sc": -0.4, "Se": 0.17}}, "ground_state": {"method": "r²SCAN", "program": "dft", "energy_above_hull_meV_per_atom": 53, "magnetic_order": "none"}, "run_times": {"this_property": ["The learned potential PET-OMat, first guess at the structure, which DFT may not use (6 atoms): 8 s on 4 vCPUs (Intel Xeon).", "The learned potential PET-OMat, screening and relaxations of candidate slabs, 3 runs (at most 112 atoms): from 31 s (1 face) to 2.5 min (14 faces) on 16 vCPUs (AMD EPYC), summing to 3.5 min.", "r²SCAN relaxation in a fixed cell (30 atoms, 40 k-points, cell with vacuum, 5 steps): 67 s on 16 vCPUs (Intel Xeon).", "r²SCAN single point, 2 runs: 37 s (6 atoms, 1,875 k-points) and 63 s (30 atoms, 75 k-points, cell with vacuum) on 4 vCPUs.", "r²SCAN relaxation in a fixed cell, 3 runs (cell with vacuum, 5 steps): from 32 s (36 atoms, 35 k-points) to 51 s (36 atoms, 30 k-points) on 16 vCPUs (AMD EPYC), summing to 2.0 min.", "r²SCAN single point, 6 runs: from 22 s (6 atoms, 1,890 k-points) to 67 s (36 atoms, 72 k-points, cell with vacuum) on 16 vCPUs, summing to 4.5 min.", "Together these used 3.1 vCPU-hours.", "These runs were for 4 cuts of its faces together."]}}